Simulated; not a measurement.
{"formula": "Ta4Pt3S16", "space_group": "C2/m", "property": "electric field gradients and quadrupole couplings", "method": {"name": "r²SCAN+rVV10", "program": "dft", "known_error": "In our tests on 74 crystals, 83 quadrupole couplings of various elements lay typically 10% from the measured ones, and within 25% four times in five, though small ones can be far off."}, "notes": ["The gradients are for atoms at rest. Vzz is the tensor's principal value of largest size. A coupling is the size of eQVzz/h, for the isotope's tabulated quadrupole moment Q (Stone, IAEA, INDC(NDS)-0833, 2021). A site's number counts its element's sites in the structure's order.", "Spin–orbit coupling is left out, which can move the gradients at and beside Pt and Ta. In our tests it moved some heavy elements' by next to nothing, and Bi's in Bi₂Se₃ by over half."], "caution": "Some of these results are doubtful; see the notes after them.", "values": {"sites": {"Pt1": {"Vzz_1e21_V_per_m2": null}, "Pt2": {"Vzz_1e21_V_per_m2": null}, "Ta1": {"Vzz_1e21_V_per_m2": -18.4, "asymmetry": 0.23, "isotope": "181Ta", "quadrupole_coupling_size_MHz": 1412, "highest_NQR_line_MHz": 301}, "Ta2": {"Vzz_1e21_V_per_m2": 10.5, "asymmetry": 0.89, "isotope": "181Ta", "quadrupole_coupling_size_MHz": 801, "highest_NQR_line_MHz": 157}, "S1": {"Vzz_1e21_V_per_m2": -2.97, "asymmetry": 0.12, "Vzz_axis": "at 44° to its shortest bond (to Ta)", "isotope": "33S", "quadrupole_coupling_size_MHz": 4.99, "highest_NQR_line_MHz": 2.5}, "S2": {"Vzz_1e21_V_per_m2": 11.7, "asymmetry": 0.21, "Vzz_axis": "towards a neighbouring Pt", "isotope": "33S", "quadrupole_coupling_size_MHz": 19.6, "highest_NQR_line_MHz": 9.89}, "S3": {"Vzz_1e21_V_per_m2": 8.87, "asymmetry": 0.16, "Vzz_axis": "towards a neighbouring Pt", "isotope": "33S", "quadrupole_coupling_size_MHz": 14.9, "highest_NQR_line_MHz": 7.48}, "S4": {"Vzz_1e21_V_per_m2": 13.7, "asymmetry": 0.17, "Vzz_axis": "along c (towards a neighbouring Pt)", "isotope": "33S", "quadrupole_coupling_size_MHz": 22.9, "highest_NQR_line_MHz": 11.5}, "S5": {"Vzz_1e21_V_per_m2": -11.8, "asymmetry": 0.03, "Vzz_axis": "towards a neighbouring Ta", "isotope": "33S", "quadrupole_coupling_size_MHz": 19.8, "highest_NQR_line_MHz": 9.88}, "S6": {"Vzz_1e21_V_per_m2": -2.63, "asymmetry": 0.27, "Vzz_axis": "at 75° to its shortest bond (to Ta)", "isotope": "33S", "quadrupole_coupling_size_MHz": 4.41, "highest_NQR_line_MHz": 2.23}, "S7": {"Vzz_1e21_V_per_m2": -16.3, "asymmetry": 0.01, "Vzz_axis": "at 80° to its shortest bond (to Pt)", "isotope": "33S", "quadrupole_coupling_size_MHz": 27.4, "highest_NQR_line_MHz": 13.7}, "S8": {"Vzz_1e21_V_per_m2": -8.8, "asymmetry": 0.14, "Vzz_axis": "at 75° to its shortest bond (to Pt)", "isotope": "33S", "quadrupole_coupling_size_MHz": 14.8, "highest_NQR_line_MHz": 7.41}}}, "structure": {"cell": {"a": 19.341, "b": 3.43, "c": 15.545, "beta": 120.3}, "sites": [["Pt", "2a", 0, 0, 0], ["Pt", "4i", 0.165, 0, 0.7024], ["Ta", "4i", 0.2851, 0, 0.4193], ["Ta", "4i", 0.4209, 0, 0.1511], ["S", "4i", 0.0161, 0, 0.265], ["S", "4i", 0.11, 0, 0.5231], ["S", "4i", 0.1163, 0, 0.9852], ["S", "4i", 0.1838, 0, 0.8664], ["S", "4i", 0.2307, 0, 0.2461], ["S", "4i", 0.3135, 0, 0.6008], ["S", "4i", 0.4284, 0, 0.32], ["S", "4i", 0.4577, 0, 0.8781]], "relaxed_in": "r²SCAN+rVV10", "starting_structure": "a guess, made by putting other elements into a known structure and scaling its cell"}, "ground_state": {"method": "r²SCAN+rVV10", "program": "dft", "energy_above_hull_meV_per_atom": 38, "magnetic_order": "none"}, "notes_on_the_results": {"notes": ["In 10²¹ V/m², Vzz comes out as +9.22 (asymmetry 0.53) at Pt1 and +4.8 (asymmetry 0.19) at Pt2. That isn't given as a value, since it's what is left of large parts that cancel, on which our codes have disagreed.", "By Löwdin's projections, S4's p orbital along the axis of Vzz holds 1.29 electrons, and the two across it 1.57 each on average; S5's p orbital along the axis of Vzz holds 1.58 electrons, and the two across it 1.39 each on average; S7's p orbital along the axis of Vzz holds 1.64 electrons, and the two across it 1.31 each on average. These counts move charge from anions to cations, so they compare only between sites with like neighbours, and to about 0.03 electron. In our tests such counts followed large changes of a gradient, but not always those of about 10%.", "At Ta1 and Ta2, a coarser mesh of k-points may change the gradient by up to a quarter, or by 0.04 × 10²¹ V/m² where it is small.", "Where the asymmetry is near 1, Vzz's sign and axis say little.", "The remaining notes are on the crystal's structure and ground state.", "The ground state's bands, in r²SCAN+rVV10, touch or overlap only slightly, and that functional can close a real gap."]}, "run_times": {"this_property": ["r²SCAN+rVV10 single point with electric field gradients, 2 runs (23 atoms): 29 s (225 k-points) and 48 s (480 k-points) on 16 vCPUs (AMD EPYC).", "r²SCAN+rVV10 single point (23 atoms, 225 k-points): 43 s on 16 vCPUs (AMD EPYC).", "Together these used 32 vCPU-minutes."]}}